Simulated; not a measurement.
{"material": "amorphous La₂Si₂O₇ on GaN", "family": "amorphous insulators on GaN and silicon carbide", "design": {"channel": "GaN", "host": "Si", "guest": "La", "share": 0.5, "nitrogen": 0}, "what": "one periodic stack of amorphous La₂Si₂O₇ and GaN(0001), with two interfaces", "formula": "Ga120La20H18N120O79Si20", "method": "Quenched from the melt with the learned potential PET-MAD, and partly relaxed in r²SCAN with the channel's inner planes held. The barriers use this stack's line-up, HSE06 edges for the channel, and dielectric-dependent PBE0 edges for the vibrating glass. The channel is two mirrored halves, whose backs are capped with hydrogen and face each other across a gap.", "check_against_measurements": {"summary": "Barriers for holes were compared with 18 photoemission values from three groups, mostly of simple oxides on GaN. A change of insulator within one group's values was 0.63 eV off, against 1.03 eV for predicting no change, but among the metal oxides alone it was hardly better than predicting no change. Barriers for electrons failed the same check (1.6 eV off, no better than no change), and oxynitrides, the interface's own dipole and the other properties are unchecked.", "properties": {"barrier for holes": {"bar": "missed, with an error in a change of 0.63 eV, where 0.5 was allowed and predicting no change gives 1.03", "least_change_taken_as_resolved": "0.65 eV"}}, "failed": {"barrier for electrons": "an error in a change of 1.63 eV, against a bar of 0.50 and 1.60 for predicting no change"}}, "known_limit": "Against 12 measured cases on GaN and SiC, ten of this method's conduction edges were within about 0.8 eV, as often high as low. MgO's was about 3 eV too low, and that of an oxide of Al and Ti 1.5 eV too high. So a change in the barrier for electrons between insulators was no better than predicting none.", "caveats": ["By our own rule, a cell is partly crystallised if its cations' strongest Bragg peak is over half a perfect crystal's. Glassy ones have 0.15 to 0.4 of it, and some lie between.", "The hybrid's gaps of these glasses can miss those of real films by about 2 eV either way. Silica's is 9.9 eV against a measured 8.9 (Afanas'ev and Stesmans, 2000), and MgO's barriers on GaN are 2.3 eV for holes and 0.1 for electrons, against a measured 1.2 and 2.8 (Supardan and colleagues, 2019)."], "against_photoemission": "This very pair wasn't compared. In the check's La₂O₃ on GaN, the barrier for holes is 0.97 eV below one group's measured value. In the check's SiO₂ on GaN, the barrier for holes is within 0.1 eV of the median of 2 series of measurements (whose values span 1.2 eV). This design may miss by another amount.", "quench_ps": 13.8, "partly_crystallised": false, "strongest_bragg_peak_of_the_cations": 0.254, "barriers_ev": {"electrons": 2.674, "holes": 0.926}, "r2scan_gap_at_one_k_point_ev": 2.412, "largest_force_left_ev_angstrom": 0.044, "structure_from_learned_potential": {"lattice_angstrom": [[9.567, 5.524, 0.0], [-9.567, 5.524, 0.0], [0.0, 0.0, 46.744]], "sites_fractional": [["Ga", 0.9933, 0.5095, 0.5997], ["Ga", 0.1683, 0.8396, 0.5987], ["Ga", 0.9947, 0.9995, 0.6029], ["Ga", 0.166, 0.3329, 0.6008], ["Ga", 0.3338, 0.6618, 0.6006], ["Ga", 0.3325, 0.1687, 0.6004], ["Ga", 0.5042, 0.5001, 0.6003], ["Ga", 0.6682, 0.8339, 0.5985], ["Ga", 0.4979, 0.0011, 0.6007], ["Ga", 0.6583, 0.3258, 0.5979], ["Ga", 0.8392, 0.6581, 0.5989], ["Ga", 0.832, 0.1688, 0.5986], ["N", 0.1687, 0.6691, 0.5875], ["N", 0.3367, 0.0058, 0.5852], ["N", 0.1611, 0.1632, 0.5881], ["N", 0.3352, 0.4971, 0.5865], ["N", 0.4974, 0.8314, 0.5874], ["N", 0.496, 0.3325, 0.5849], ["N", 0.6727, 0.6673, 0.5873], ["N", 0.8347, 0.0023, 0.5857], ["N", 0.6638, 0.1625, 0.5857], ["N", 0.8233, 0.4903, 0.5839], ["N", 0.996, 0.8336, 0.5874], ["N", 0.0004, 0.3413, 0.5881], ["Ga", 0.1675, 0.6671, 0.5449], ["Ga", 0.3348, 0.0018, 0.5443], ["Ga", 0.1659, 0.1657, 0.5454], ["Ga", 0.3339, 0.4993, 0.5448], ["Ga", 0.4993, 0.8334, 0.545], ["Ga", 0.4991, 0.3331, 0.5441], ["Ga", 0.6672, 0.6662, 0.5448], ["Ga", 0.8343, 0.0003, 0.5444], ["Ga", 0.6658, 0.1657, 0.5442], ["Ga", 0.8318, 0.4986, 0.5431], ["Ga", 0.9992, 0.8342, 0.5449], ["Ga", 0.0003, 0.3347, 0.5451], ["N", 0.0, 0.5, 0.531], ["N", 0.1667, 0.8333, 0.531], ["N", 0.0, 0.0, 0.531], ["N", 0.1667, 0.3333, 0.531], ["N", 0.3333, 0.6667, 0.531], ["N", 0.3333, 0.1667, 0.531], ["N", 0.5, 0.5, 0.531], ["N", 0.6667, 0.8333, 0.531], ["N", 0.5, 0.0, 0.531], ["N", 0.6667, 0.3333, 0.531], ["N", 0.8333, 0.6667, 0.531], ["N", 0.8333, 0.1667, 0.531], ["Ga", 0.0, 0.5, 0.4891], ["Ga", 0.1667, 0.8333, 0.4891], ["Ga", 0.0, 0.0, 0.4891], ["Ga", 0.1667, 0.3333, 0.4891], ["Ga", 0.3333, 0.6667, 0.4891], ["Ga", 0.3333, 0.1667, 0.4891], ["Ga", 0.5, 0.5, 0.4891], ["Ga", 0.6667, 0.8333, 0.4891], ["Ga", 0.5, 0.0, 0.4891], ["Ga", 0.6667, 0.3333, 0.4891], ["Ga", 0.8333, 0.6667, 0.4891], ["Ga", 0.8333, 0.1667, 0.4891], ["N", 0.1667, 0.6667, 0.4754], ["N", 0.3333, 1.0, 0.4754], ["N", 0.1667, 0.1667, 0.4754], ["N", 0.3333, 0.5, 0.4754], ["N", 0.5, 0.8333, 0.4754], ["N", 0.5, 0.3333, 0.4754], ["N", 0.6667, 0.6667, 0.4754], ["N", 0.8333, 1.0, 0.4754], ["N", 0.6667, 0.1667, 0.4754], ["N", 0.8333, 0.5, 0.4754], ["N", 0.0, 0.8333, 0.4754], ["N", 1.0, 0.3333, 0.4754], ["Ga", 0.1667, 0.6667, 0.4336], ["Ga", 0.3333, 1.0, 0.4336], ["Ga", 0.1667, 0.1667, 0.4336], ["Ga", 0.3333, 0.5, 0.4336], ["Ga", 0.5, 0.8333, 0.4336], ["Ga", 0.5, 0.3333, 0.4336], ["Ga", 0.6667, 0.6667, 0.4336], ["Ga", 0.8333, 1.0, 0.4336], ["Ga", 0.6667, 0.1667, 0.4336], ["Ga", 0.8333, 0.5, 0.4336], ["Ga", 0.0, 0.8333, 0.4336], ["Ga", 1.0, 0.3333, 0.4336], ["N", 0.0, 0.5, 0.4199], ["N", 0.1667, 0.8333, 0.4199], ["N", 0.0, 0.0, 0.4199], ["N", 0.1667, 0.3333, 0.4199], ["N", 0.3333, 0.6667, 0.4199], ["N", 0.3333, 0.1667, 0.4199], ["N", 0.5, 0.5, 0.4199], ["N", 0.6667, 0.8333, 0.4199], ["N", 0.5, 0.0, 0.4199], ["N", 0.6667, 0.3333, 0.4199], ["N", 0.8333, 0.6667, 0.4199], ["N", 0.8333, 0.1667, 0.4199], ["Ga", 0.0, 0.5, 0.378], ["Ga", 0.1667, 0.8333, 0.378], ["Ga", 0.0, 0.0, 0.378], ["Ga", 0.1667, 0.3333, 0.378], ["Ga", 0.3333, 0.6667, 0.378], ["Ga", 0.3333, 0.1667, 0.378], ["Ga", 0.5, 0.5, 0.378], ["Ga", 0.6667, 0.8333, 0.378], ["Ga", 0.5, 0.0, 0.378], ["Ga", 0.6667, 0.3333, 0.378], ["Ga", 0.8333, 0.6667, 0.378], ["Ga", 0.8333, 0.1667, 0.378], ["N", 0.1667, 0.6667, 0.3643], ["N", 0.3333, 1.0, 0.3643], ["N", 0.1667, 0.1667, 0.3643], ["N", 0.3333, 0.5, 0.3643], ["N", 0.5, 0.8333, 0.3643], ["N", 0.5, 0.3333, 0.3643], ["N", 0.6667, 0.6667, 0.3643], ["N", 0.8333, 1.0, 0.3643], ["N", 0.6667, 0.1667, 0.3643], ["N", 0.8333, 0.5, 0.3643], ["N", 0.0, 0.8333, 0.3643], ["N", 1.0, 0.3333, 0.3643], ["H", 0.3333, 1.0, 0.3425], ["H", 0.1667, 0.1667, 0.3425], ["H", 0.3333, 0.5, 0.3425], ["H", 0.5, 0.8333, 0.3425], ["H", 0.6667, 0.6667, 0.3425], ["H", 0.6667, 0.1667, 0.3425], ["H", 0.8333, 0.5, 0.3425], ["H", 0.0, 0.8333, 0.3425], ["H", 1.0, 0.3333, 0.3425], ["Ga", 0.0066, 0.5015, 0.0005], ["Ga", 0.1688, 0.8336, 0.0], ["Ga", 0.0054, 0.0057, 0.9996], ["Ga", 0.1709, 0.3296, 0.9997], ["Ga", 0.3342, 0.6593, 0.9995], ["Ga", 0.3458, 0.1665, 0.0005], ["Ga", 0.5022, 0.4964, 0.0045], ["Ga", 0.6696, 0.8328, 0.0077], ["Ga", 0.4988, 0.9883, 0.998], ["Ga", 0.6737, 0.3377, 0.0009], ["Ga", 0.8425, 0.6727, 0.0021], ["Ga", 0.8335, 0.169, 0.994], ["N", 0.1746, 0.6697, 0.0136], ["N", 0.3376, 0.9954, 0.0135], ["N", 0.176, 0.1671, 0.0136], ["N", 0.3334, 0.4964, 0.0151], ["N", 0.4992, 0.8253, 0.0141], ["N", 0.5068, 0.3331, 0.0155], ["N", 0.6716, 0.6665, 0.0147], ["N", 0.8344, 0.0037, 0.0125], ["N", 0.6666, 0.1625, 0.0115], ["N", 0.8409, 0.5049, 0.0144], ["N", 0.0057, 0.8403, 0.0145], ["N", 0.0009, 0.3273, 0.012], ["Ga", 0.1677, 0.6673, 0.0554], ["Ga", 0.3339, 0.9992, 0.0552], ["Ga", 0.1686, 0.1673, 0.0553], ["Ga", 0.3321, 0.4995, 0.0563], ["Ga", 0.4977, 0.8326, 0.0564], ["Ga", 0.5006, 0.332, 0.0566], ["Ga", 0.6676, 0.6656, 0.0572], ["Ga", 0.8359, 0.0036, 0.0556], ["Ga", 0.667, 0.1655, 0.0542], ["Ga", 0.8344, 0.5002, 0.0559], ["Ga", 0.0016, 0.8351, 0.0559], ["Ga", 0.9996, 0.3317, 0.0545], ["N", 0.0, 0.5, 0.0693], ["N", 0.1667, 0.8333, 0.0693], ["N", 0.0, 0.0, 0.0693], ["N", 0.1667, 0.3333, 0.0693], ["N", 0.3333, 0.6667, 0.0693], ["N", 0.3333, 0.1667, 0.0693], ["N", 0.5, 0.5, 0.0693], ["N", 0.6667, 0.8333, 0.0693], ["N", 0.5, 0.0, 0.0693], ["N", 0.6667, 0.3333, 0.0693], ["N", 0.8333, 0.6667, 0.0693], ["N", 0.8333, 0.1667, 0.0693], ["Ga", 0.0, 0.5, 0.1111], ["Ga", 0.1667, 0.8333, 0.1111], ["Ga", 0.0, 0.0, 0.1111], ["Ga", 0.1667, 0.3333, 0.1111], ["Ga", 0.3333, 0.6667, 0.1111], ["Ga", 0.3333, 0.1667, 0.1111], ["Ga", 0.5, 0.5, 0.1111], ["Ga", 0.6667, 0.8333, 0.1111], ["Ga", 0.5, 0.0, 0.1111], ["Ga", 0.6667, 0.3333, 0.1111], ["Ga", 0.8333, 0.6667, 0.1111], ["Ga", 0.8333, 0.1667, 0.1111], ["N", 0.1667, 0.6667, 0.1248], ["N", 0.3333, 1.0, 0.1248], ["N", 0.1667, 0.1667, 0.1248], ["N", 0.3333, 0.5, 0.1248], ["N", 0.5, 0.8333, 0.1248], ["N", 0.5, 0.3333, 0.1248], ["N", 0.6667, 0.6667, 0.1248], ["N", 0.8333, 1.0, 0.1248], ["N", 0.6667, 0.1667, 0.1248], ["N", 0.8333, 0.5, 0.1248], ["N", 0.0, 0.8333, 0.1248], ["N", 1.0, 0.3333, 0.1248], ["Ga", 0.1667, 0.6667, 0.1667], ["Ga", 0.3333, 1.0, 0.1667], ["Ga", 0.1667, 0.1667, 0.1667], ["Ga", 0.3333, 0.5, 0.1667], ["Ga", 0.5, 0.8333, 0.1667], ["Ga", 0.5, 0.3333, 0.1667], ["Ga", 0.6667, 0.6667, 0.1667], ["Ga", 0.8333, 1.0, 0.1667], ["Ga", 0.6667, 0.1667, 0.1667], ["Ga", 0.8333, 0.5, 0.1667], ["Ga", 0.0, 0.8333, 0.1667], ["Ga", 1.0, 0.3333, 0.1667], ["N", 0.0, 0.5, 0.1804], ["N", 0.1667, 0.8333, 0.1804], ["N", 0.0, 0.0, 0.1804], ["N", 0.1667, 0.3333, 0.1804], ["N", 0.3333, 0.6667, 0.1804], ["N", 0.3333, 0.1667, 0.1804], ["N", 0.5, 0.5, 0.1804], ["N", 0.6667, 0.8333, 0.1804], ["N", 0.5, 0.0, 0.1804], ["N", 0.6667, 0.3333, 0.1804], ["N", 0.8333, 0.6667, 0.1804], ["N", 0.8333, 0.1667, 0.1804], ["Ga", 0.0, 0.5, 0.2222], ["Ga", 0.1667, 0.8333, 0.2222], ["Ga", 0.0, 0.0, 0.2222], ["Ga", 0.1667, 0.3333, 0.2222], ["Ga", 0.3333, 0.6667, 0.2222], ["Ga", 0.3333, 0.1667, 0.2222], ["Ga", 0.5, 0.5, 0.2222], ["Ga", 0.6667, 0.8333, 0.2222], ["Ga", 0.5, 0.0, 0.2222], ["Ga", 0.6667, 0.3333, 0.2222], ["Ga", 0.8333, 0.6667, 0.2222], ["Ga", 0.8333, 0.1667, 0.2222], ["N", 0.1667, 0.6667, 0.2359], ["N", 0.3333, 1.0, 0.2359], ["N", 0.1667, 0.1667, 0.2359], ["N", 0.3333, 0.5, 0.2359], ["N", 0.5, 0.8333, 0.2359], ["N", 0.5, 0.3333, 0.2359], ["N", 0.6667, 0.6667, 0.2359], ["N", 0.8333, 1.0, 0.2359], ["N", 0.6667, 0.1667, 0.2359], ["N", 0.8333, 0.5, 0.2359], ["N", 0.0, 0.8333, 0.2359], ["N", 1.0, 0.3333, 0.2359], ["H", 0.3333, 1.0, 0.2578], ["H", 0.1667, 0.1667, 0.2578], ["H", 0.3333, 0.5, 0.2578], ["H", 0.5, 0.8333, 0.2578], ["H", 0.6667, 0.6667, 0.2578], ["H", 0.6667, 0.1667, 0.2578], ["H", 0.8333, 0.5, 0.2578], ["H", 0.0, 0.8333, 0.2578], ["H", 1.0, 0.3333, 0.2578], ["O", 0.6633, 0.6096, 0.8278], ["Si", 0.515, 0.344, 0.6504], ["Si", 0.7969, 0.6037, 0.815], ["Si", 0.0296, 0.2239, 0.8667], ["Si", 0.3168, 0.9359, 0.6555], ["O", 0.5489, 0.4967, 0.6385], ["O", 0.6895, 0.6075, 0.8863], ["O", 0.0334, 0.5163, 0.9628], ["O", 0.9765, 0.5139, 0.8704], ["O", 0.1269, 0.3909, 0.8553], ["O", 0.1656, 0.3417, 0.6406], ["La", 0.006, 0.0096, 0.7585], ["O", 0.1506, 0.0164, 0.8048], ["O", 0.6571, 0.7911, 0.9203], ["Si", 0.5346, 0.0784, 0.8196], ["La", 0.1842, 0.465, 0.7942], ["La", 0.7571, 0.2879, 0.7729], ["O", 0.6242, 0.3001, 0.6367], ["O", 0.9626, 0.0164, 0.6432], ["Si", 0.5092, 0.5799, 0.7425], ["O", 0.1972, 0.2548, 0.7906], ["O", 0.0077, 0.0518, 0.962], ["O", 0.6923, 0.3634, 0.9623], ["O", 0.7218, 0.3458, 0.9055], ["O", 0.7939, 0.8965, 0.7347], ["La", 0.73, 0.5444, 0.7069], ["O", 0.3235, 0.6915, 0.7193], ["O", 0.4927, 0.942, 0.9596], ["O", 0.04, 0.1396, 0.8387], ["O", 0.5679, 0.1846, 0.7395], ["O", 0.3825, 0.1454, 0.8992], ["Si", 0.6897, 0.8829, 0.7593], ["O", 0.7701, 0.4437, 0.8147], ["La", 0.5828, 0.7804, 0.8198], ["O", 0.463, 0.9676, 0.8959], ["O", 0.4971, 0.16, 0.7958], ["O", 0.3559, 0.2264, 0.6392], ["O", 0.7033, 0.1511, 0.8191], ["O", 0.6838, 0.8554, 0.6376], ["O", 0.8489, 0.5079, 0.7443], ["La", 0.6798, 0.5179, 0.9321], ["O", 0.2206, 0.3465, 0.9601], ["Si", 0.9626, 0.5637, 0.6645], ["La", 0.2033, 0.8309, 0.8095], ["La", 0.7588, 0.317, 0.8577], ["O", 0.0666, 0.631, 0.7797], ["O", 0.092, 0.4506, 0.7288], ["O", 0.8199, 0.1726, 0.9538], ["O", 0.3888, 0.5526, 0.8179], ["Si", 0.3836, 0.0327, 0.8769], ["O", 0.8545, 0.7159, 0.9629], ["O", 0.0191, 0.8999, 0.9208], ["Si", 0.3628, 0.4864, 0.9494], ["Si", 0.998, 0.7758, 0.9432], ["O", 0.9894, 0.6856, 0.6867], ["O", 0.301, 0.0272, 0.6812], ["O", 0.8311, 0.665, 0.7825], ["La", 0.1969, 0.1648, 0.6831], ["O", 0.2129, 0.0886, 0.7299], ["O", 0.188, 0.6281, 0.8331], ["O", 0.5402, 0.7228, 0.8703], ["O", 0.8793, 0.2021, 0.8769], ["La", 0.5091, 0.7891, 0.6808], ["Si", 0.6806, 0.7508, 0.8874], ["La", 0.9605, 0.4229, 0.9234], ["Si", 0.9791, 0.2806, 0.733], ["O", 0.234, 0.917, 0.8635], ["O", 0.5238, 0.3411, 0.6849], ["O", 0.8185, 0.4333, 0.6765], ["O", 0.4736, 0.0016, 0.6405], ["O", 0.3551, 0.9417, 0.756], ["O", 0.8288, 0.2466, 0.7219], ["O", 0.3844, 0.1681, 0.9621], ["Si", 0.1776, 0.162, 0.8197], ["O", 0.8276, 0.8777, 0.8767], ["O", 0.7485, 0.9997, 0.682], ["O", 0.6189, 0.9841, 0.7582], ["O", 0.0467, 0.1927, 0.72], ["O", 0.4989, 0.123, 0.8514], ["O", 0.9487, 0.644, 0.921], ["La", 0.984, 0.7733, 0.8762], ["O", 0.7712, 0.9186, 0.7896], ["O", 0.2679, 0.4694, 0.6878], ["O", 0.3337, 0.4867, 0.7444], ["O", 0.3947, 0.4834, 0.9159], ["La", 0.2159, 0.1443, 0.9313], ["O", 0.9665, 0.2714, 0.7684], ["Si", 0.21, 0.4884, 0.6563], ["O", 0.2943, 0.7955, 0.6705], ["La", 0.4194, 0.762, 0.9165], ["O", 0.501, 0.4983, 0.9651], ["O", 0.1411, 0.8345, 0.9609], ["O", 0.3528, 0.6238, 0.9601], ["La", 0.8652, 0.0219, 0.9238], ["O", 0.0761, 0.509, 0.6607], ["La", 0.6841, 0.1865, 0.6811], ["Si", 0.1328, 0.5446, 0.8627], ["O", 0.5057, 0.9711, 0.7078], ["O", 0.8107, 0.1438, 0.6376], ["O", 0.0193, 0.7966, 0.7463], ["La", 0.3864, 0.2207, 0.7614], ["O", 0.0867, 0.1902, 0.896], ["O", 0.5569, 0.4676, 0.75], ["O", 0.3128, 0.2467, 0.8397], ["O", 0.5568, 0.7174, 0.7637], ["La", 0.5635, 0.1501, 0.9361], ["Si", 0.5071, 0.0147, 0.7408], ["La", 0.2066, 0.8324, 0.7149], ["O", 0.1898, 0.909, 0.6345], ["La", 0.4411, 0.4629, 0.8575], ["O", 0.9462, 0.7091, 0.8308], ["Si", 0.8105, 0.0047, 0.6508], ["Si", 0.2526, 0.5274, 0.7194], ["O", 0.3378, 0.6193, 0.6396], ["Si", 0.9452, 0.6475, 0.763], ["O", 0.2171, 0.6026, 0.8924], ["O", 0.946, 0.601, 0.6306], ["O", 0.4504, 0.9096, 0.8177], ["O", 0.562, 0.6364, 0.7105]]}, "structure_after_r2scan": {"lattice_angstrom": [[9.567, 5.524, 0.0], [-9.567, 5.524, 0.0], [0.0, 0.0, 46.744]], "sites_fractional": [["Ga", 0.9905, 0.5103, 0.5997], ["Ga", 0.1652, 0.8403, 0.5986], ["Ga", 0.9917, 0.9997, 0.6033], ["Ga", 0.1643, 0.334, 0.6013], ["Ga", 0.3313, 0.663, 0.6003], ["Ga", 0.3292, 0.1691, 0.6005], ["Ga", 0.5025, 0.5012, 0.6], ["Ga", 0.6655, 0.8342, 0.5987], ["Ga", 0.4942, 0.0012, 0.6013], ["Ga", 0.6555, 0.3262, 0.598], ["Ga", 0.8373, 0.6586, 0.5996], ["Ga", 0.8296, 0.1695, 0.5986], ["N", 0.1657, 0.6698, 0.5874], ["N", 0.3346, 0.0067, 0.5852], ["N", 0.1583, 0.1642, 0.5881], ["N", 0.3332, 0.4981, 0.5865], ["N", 0.495, 0.8326, 0.5873], ["N", 0.4936, 0.3329, 0.5847], ["N", 0.6714, 0.6684, 0.5872], ["N", 0.8321, 0.0028, 0.5856], ["N", 0.6606, 0.1625, 0.5859], ["N", 0.8207, 0.4903, 0.5838], ["N", 0.9933, 0.8342, 0.5872], ["N", 0.9986, 0.342, 0.5881], ["Ga", 0.1671, 0.6673, 0.545], ["Ga", 0.3348, 0.0021, 0.5444], ["Ga", 0.1654, 0.1658, 0.5457], ["Ga", 0.3336, 0.4993, 0.5449], ["Ga", 0.499, 0.8338, 0.5452], ["Ga", 0.4989, 0.3331, 0.5441], ["Ga", 0.6675, 0.6665, 0.545], ["Ga", 0.8341, 0.0004, 0.5446], ["Ga", 0.6653, 0.1656, 0.5445], ["Ga", 0.8314, 0.4986, 0.5433], ["Ga", 0.9986, 0.8343, 0.5451], ["Ga", 0.0002, 0.3349, 0.5454], ["N", 0.0, 0.5, 0.531], ["N", 0.1667, 0.8333, 0.531], ["N", 0.0, 0.0, 0.531], ["N", 0.1667, 0.3333, 0.531], ["N", 0.3333, 0.6667, 0.531], ["N", 0.3333, 0.1667, 0.531], ["N", 0.5, 0.5, 0.531], ["N", 0.6667, 0.8333, 0.531], ["N", 0.5, 0.0, 0.531], ["N", 0.6667, 0.3333, 0.531], ["N", 0.8333, 0.6667, 0.531], ["N", 0.8333, 0.1667, 0.531], ["Ga", 0.0, 0.5, 0.4891], ["Ga", 0.1667, 0.8333, 0.4891], ["Ga", 0.0, 0.0, 0.4891], ["Ga", 0.1667, 0.3333, 0.4891], ["Ga", 0.3333, 0.6667, 0.4891], ["Ga", 0.3333, 0.1667, 0.4891], ["Ga", 0.5, 0.5, 0.4891], ["Ga", 0.6667, 0.8333, 0.4891], ["Ga", 0.5, 0.0, 0.4891], ["Ga", 0.6667, 0.3333, 0.4891], ["Ga", 0.8333, 0.6667, 0.4891], ["Ga", 0.8333, 0.1667, 0.4891], ["N", 0.1667, 0.6667, 0.4754], ["N", 0.3333, 1.0, 0.4754], ["N", 0.1667, 0.1667, 0.4754], ["N", 0.3333, 0.5, 0.4754], ["N", 0.5, 0.8333, 0.4754], ["N", 0.5, 0.3333, 0.4754], ["N", 0.6667, 0.6667, 0.4754], ["N", 0.8333, 1.0, 0.4754], ["N", 0.6667, 0.1667, 0.4754], ["N", 0.8333, 0.5, 0.4754], ["N", 0.0, 0.8333, 0.4754], ["N", 1.0, 0.3333, 0.4754], ["Ga", 0.1667, 0.6667, 0.4336], ["Ga", 0.3333, 1.0, 0.4336], ["Ga", 0.1667, 0.1667, 0.4336], ["Ga", 0.3333, 0.5, 0.4336], ["Ga", 0.5, 0.8333, 0.4336], ["Ga", 0.5, 0.3333, 0.4336], ["Ga", 0.6667, 0.6667, 0.4336], ["Ga", 0.8333, 1.0, 0.4336], ["Ga", 0.6667, 0.1667, 0.4336], ["Ga", 0.8333, 0.5, 0.4336], ["Ga", 0.0, 0.8333, 0.4336], ["Ga", 1.0, 0.3333, 0.4336], ["N", 0.0, 0.5, 0.4199], ["N", 0.1667, 0.8333, 0.4199], ["N", 0.0, 0.0, 0.4199], ["N", 0.1667, 0.3333, 0.4199], ["N", 0.3333, 0.6667, 0.4199], ["N", 0.3333, 0.1667, 0.4199], ["N", 0.5, 0.5, 0.4199], ["N", 0.6667, 0.8333, 0.4199], ["N", 0.5, 0.0, 0.4199], ["N", 0.6667, 0.3333, 0.4199], ["N", 0.8333, 0.6667, 0.4199], ["N", 0.8333, 0.1667, 0.4199], ["Ga", 0.0, 0.5, 0.378], ["Ga", 0.1667, 0.8333, 0.378], ["Ga", 0.0, 0.0, 0.378], ["Ga", 0.1667, 0.3333, 0.378], ["Ga", 0.3333, 0.6667, 0.378], ["Ga", 0.3333, 0.1667, 0.378], ["Ga", 0.5, 0.5, 0.378], ["Ga", 0.6667, 0.8333, 0.378], ["Ga", 0.5, 0.0, 0.378], ["Ga", 0.6667, 0.3333, 0.378], ["Ga", 0.8333, 0.6667, 0.378], ["Ga", 0.8333, 0.1667, 0.378], ["N", 0.1667, 0.6667, 0.3643], ["N", 0.3333, 1.0, 0.3643], ["N", 0.1667, 0.1667, 0.3643], ["N", 0.3333, 0.5, 0.3643], ["N", 0.5, 0.8333, 0.3643], ["N", 0.5, 0.3333, 0.3643], ["N", 0.6667, 0.6667, 0.3643], ["N", 0.8333, 1.0, 0.3643], ["N", 0.6667, 0.1667, 0.3643], ["N", 0.8333, 0.5, 0.3643], ["N", 0.0, 0.8333, 0.3643], ["N", 1.0, 0.3333, 0.3643], ["H", 0.3333, 1.0, 0.3425], ["H", 0.1667, 0.1667, 0.3425], ["H", 0.3333, 0.5, 0.3425], ["H", 0.5, 0.8333, 0.3425], ["H", 0.6667, 0.6667, 0.3425], ["H", 0.6667, 0.1667, 0.3425], ["H", 0.8333, 0.5, 0.3425], ["H", 0.0, 0.8333, 0.3425], ["H", 1.0, 0.3333, 0.3425], ["Ga", 0.007, 0.5016, 0.9999], ["Ga", 0.1682, 0.8339, 0.0], ["Ga", 0.0047, 0.0067, 0.9994], ["Ga", 0.1706, 0.3301, 0.9996], ["Ga", 0.3339, 0.6601, 0.9993], ["Ga", 0.3453, 0.1671, 0.0004], ["Ga", 0.5017, 0.4968, 0.0046], ["Ga", 0.6688, 0.8327, 0.0071], ["Ga", 0.499, 0.9892, 0.9979], ["Ga", 0.6741, 0.3388, 0.0003], ["Ga", 0.8422, 0.6737, 0.0021], ["Ga", 0.8329, 0.1696, 0.9939], ["N", 0.1743, 0.6701, 0.0136], ["N", 0.3374, 0.996, 0.0135], ["N", 0.176, 0.1678, 0.0137], ["N", 0.3332, 0.4974, 0.0151], ["N", 0.4989, 0.8259, 0.0142], ["N", 0.5071, 0.3338, 0.0155], ["N", 0.6713, 0.6669, 0.0149], ["N", 0.8336, 0.0039, 0.0126], ["N", 0.6667, 0.1637, 0.0117], ["N", 0.8419, 0.506, 0.0142], ["N", 0.0055, 0.8413, 0.0147], ["N", 0.0009, 0.3276, 0.0121], ["Ga", 0.1676, 0.6674, 0.0552], ["Ga", 0.3338, 0.9993, 0.055], ["Ga", 0.1686, 0.1674, 0.0551], ["Ga", 0.3318, 0.4995, 0.0561], ["Ga", 0.4976, 0.8326, 0.0561], ["Ga", 0.5007, 0.332, 0.0563], ["Ga", 0.6677, 0.6659, 0.057], ["Ga", 0.8356, 0.0036, 0.0553], ["Ga", 0.667, 0.1658, 0.054], ["Ga", 0.8345, 0.5003, 0.0556], ["Ga", 0.0016, 0.8353, 0.0558], ["Ga", 0.9996, 0.3317, 0.0543], ["N", 0.0, 0.5, 0.0693], ["N", 0.1667, 0.8333, 0.0693], ["N", 0.0, 0.0, 0.0693], ["N", 0.1667, 0.3333, 0.0693], ["N", 0.3333, 0.6667, 0.0693], ["N", 0.3333, 0.1667, 0.0693], ["N", 0.5, 0.5, 0.0693], ["N", 0.6667, 0.8333, 0.0693], ["N", 0.5, 0.0, 0.0693], ["N", 0.6667, 0.3333, 0.0693], ["N", 0.8333, 0.6667, 0.0693], ["N", 0.8333, 0.1667, 0.0693], ["Ga", 0.0, 0.5, 0.1111], ["Ga", 0.1667, 0.8333, 0.1111], ["Ga", 0.0, 0.0, 0.1111], ["Ga", 0.1667, 0.3333, 0.1111], ["Ga", 0.3333, 0.6667, 0.1111], ["Ga", 0.3333, 0.1667, 0.1111], ["Ga", 0.5, 0.5, 0.1111], ["Ga", 0.6667, 0.8333, 0.1111], ["Ga", 0.5, 0.0, 0.1111], ["Ga", 0.6667, 0.3333, 0.1111], ["Ga", 0.8333, 0.6667, 0.1111], ["Ga", 0.8333, 0.1667, 0.1111], ["N", 0.1667, 0.6667, 0.1248], ["N", 0.3333, 1.0, 0.1248], ["N", 0.1667, 0.1667, 0.1248], ["N", 0.3333, 0.5, 0.1248], ["N", 0.5, 0.8333, 0.1248], ["N", 0.5, 0.3333, 0.1248], ["N", 0.6667, 0.6667, 0.1248], ["N", 0.8333, 1.0, 0.1248], ["N", 0.6667, 0.1667, 0.1248], ["N", 0.8333, 0.5, 0.1248], ["N", 0.0, 0.8333, 0.1248], ["N", 1.0, 0.3333, 0.1248], ["Ga", 0.1667, 0.6667, 0.1667], ["Ga", 0.3333, 1.0, 0.1667], ["Ga", 0.1667, 0.1667, 0.1667], ["Ga", 0.3333, 0.5, 0.1667], ["Ga", 0.5, 0.8333, 0.1667], ["Ga", 0.5, 0.3333, 0.1667], ["Ga", 0.6667, 0.6667, 0.1667], ["Ga", 0.8333, 1.0, 0.1667], ["Ga", 0.6667, 0.1667, 0.1667], ["Ga", 0.8333, 0.5, 0.1667], ["Ga", 0.0, 0.8333, 0.1667], ["Ga", 1.0, 0.3333, 0.1667], ["N", 0.0, 0.5, 0.1804], ["N", 0.1667, 0.8333, 0.1804], ["N", 0.0, 0.0, 0.1804], ["N", 0.1667, 0.3333, 0.1804], ["N", 0.3333, 0.6667, 0.1804], ["N", 0.3333, 0.1667, 0.1804], ["N", 0.5, 0.5, 0.1804], ["N", 0.6667, 0.8333, 0.1804], ["N", 0.5, 0.0, 0.1804], ["N", 0.6667, 0.3333, 0.1804], ["N", 0.8333, 0.6667, 0.1804], ["N", 0.8333, 0.1667, 0.1804], ["Ga", 0.0, 0.5, 0.2222], ["Ga", 0.1667, 0.8333, 0.2222], ["Ga", 0.0, 0.0, 0.2222], ["Ga", 0.1667, 0.3333, 0.2222], ["Ga", 0.3333, 0.6667, 0.2222], ["Ga", 0.3333, 0.1667, 0.2222], ["Ga", 0.5, 0.5, 0.2222], ["Ga", 0.6667, 0.8333, 0.2222], ["Ga", 0.5, 0.0, 0.2222], ["Ga", 0.6667, 0.3333, 0.2222], ["Ga", 0.8333, 0.6667, 0.2222], ["Ga", 0.8333, 0.1667, 0.2222], ["N", 0.1667, 0.6667, 0.2359], ["N", 0.3333, 1.0, 0.2359], ["N", 0.1667, 0.1667, 0.2359], ["N", 0.3333, 0.5, 0.2359], ["N", 0.5, 0.8333, 0.2359], ["N", 0.5, 0.3333, 0.2359], ["N", 0.6667, 0.6667, 0.2359], ["N", 0.8333, 1.0, 0.2359], ["N", 0.6667, 0.1667, 0.2359], ["N", 0.8333, 0.5, 0.2359], ["N", 0.0, 0.8333, 0.2359], ["N", 1.0, 0.3333, 0.2359], ["H", 0.3333, 1.0, 0.2578], ["H", 0.1667, 0.1667, 0.2578], ["H", 0.3333, 0.5, 0.2578], ["H", 0.5, 0.8333, 0.2578], ["H", 0.6667, 0.6667, 0.2578], ["H", 0.6667, 0.1667, 0.2578], ["H", 0.8333, 0.5, 0.2578], ["H", 0.0, 0.8333, 0.2578], ["H", 1.0, 0.3333, 0.2578], ["O", 0.6588, 0.6113, 0.8283], ["Si", 0.5087, 0.3462, 0.6501], ["Si", 0.7934, 0.6091, 0.8151], ["Si", 0.0256, 0.2264, 0.8672], ["Si", 0.3063, 0.9368, 0.6561], ["O", 0.5462, 0.4996, 0.6381], ["O", 0.6893, 0.6118, 0.8864], ["O", 0.0391, 0.5121, 0.9625], ["O", 0.9711, 0.5134, 0.8713], ["O", 0.1205, 0.3915, 0.8551], ["O", 0.1638, 0.3479, 0.6409], ["La", 0.9944, 0.0219, 0.7573], ["O", 0.1469, 0.0247, 0.8037], ["O", 0.657, 0.7935, 0.9207], ["Si", 0.5315, 0.0801, 0.8198], ["La", 0.1813, 0.4732, 0.7935], ["La", 0.7489, 0.2912, 0.7727], ["O", 0.6168, 0.2997, 0.6366], ["O", 0.9542, 0.0168, 0.6428], ["Si", 0.502, 0.5888, 0.7425], ["O", 0.1866, 0.2621, 0.7914], ["O", 0.0061, 0.0552, 0.9622], ["O", 0.6944, 0.3648, 0.962], ["O", 0.7121, 0.3456, 0.9051], ["O", 0.7835, 0.9157, 0.7341], ["La", 0.7228, 0.55, 0.7069], ["O", 0.3171, 0.7033, 0.7203], ["O", 0.4937, 0.9451, 0.9599], ["O", 0.0337, 0.1387, 0.8397], ["O", 0.5595, 0.1952, 0.7395], ["O", 0.3772, 0.1462, 0.8993], ["Si", 0.6793, 0.895, 0.7591], ["O", 0.7707, 0.4504, 0.8143], ["La", 0.5833, 0.7875, 0.8199], ["O", 0.4555, 0.9666, 0.8961], ["O", 0.495, 0.1637, 0.7965], ["O", 0.3504, 0.2297, 0.6387], ["O", 0.7001, 0.1526, 0.8195], ["O", 0.6762, 0.8567, 0.6376], ["O", 0.8354, 0.513, 0.745], ["La", 0.6766, 0.52, 0.9316], ["O", 0.2235, 0.348, 0.9605], ["Si", 0.9542, 0.5669, 0.6641], ["La", 0.1989, 0.8396, 0.8092], ["La", 0.7554, 0.3192, 0.8571], ["O", 0.0681, 0.6611, 0.7758], ["O", 0.0832, 0.4621, 0.7278], ["O", 0.8172, 0.1732, 0.9539], ["O", 0.3849, 0.5609, 0.818], ["Si", 0.3786, 0.0337, 0.8769], ["O", 0.8515, 0.7176, 0.9632], ["O", 0.0174, 0.9016, 0.9213], ["Si", 0.3638, 0.4886, 0.9495], ["Si", 0.9946, 0.7762, 0.9433], ["O", 0.9819, 0.6889, 0.6861], ["O", 0.2891, 0.0288, 0.6813], ["O", 0.8252, 0.6764, 0.7831], ["La", 0.2053, 0.1842, 0.6851], ["O", 0.209, 0.1039, 0.731], ["O", 0.1706, 0.6238, 0.8314], ["O", 0.5396, 0.7284, 0.8707], ["O", 0.8761, 0.2046, 0.8782], ["La", 0.4988, 0.7956, 0.681], ["Si", 0.6796, 0.7544, 0.8877], ["La", 0.9466, 0.4176, 0.9236], ["Si", 0.9727, 0.2918, 0.732], ["O", 0.2287, 0.9205, 0.8634], ["O", 0.5114, 0.3437, 0.6846], ["O", 0.8095, 0.4378, 0.6759], ["O", 0.4641, 0.9997, 0.6411], ["O", 0.3447, 0.954, 0.7558], ["O", 0.821, 0.2556, 0.7213], ["O", 0.3827, 0.1705, 0.9621], ["Si", 0.1702, 0.1665, 0.8198], ["O", 0.8262, 0.8823, 0.8769], ["O", 0.739, 0.0021, 0.6817], ["O", 0.6072, 0.9952, 0.7588], ["O", 0.0409, 0.206, 0.7183], ["O", 0.4952, 0.1239, 0.8517], ["O", 0.9441, 0.6434, 0.9215], ["La", 0.9802, 0.7751, 0.8764], ["O", 0.7642, 0.9295, 0.7889], ["O", 0.2635, 0.4837, 0.6878], ["O", 0.3257, 0.4967, 0.7442], ["O", 0.3948, 0.4854, 0.916], ["La", 0.2126, 0.1465, 0.931], ["O", 0.9612, 0.2795, 0.7672], ["Si", 0.2039, 0.4949, 0.6561], ["O", 0.2812, 0.7961, 0.6713], ["La", 0.4159, 0.7605, 0.9158], ["O", 0.5024, 0.5017, 0.9654], ["O", 0.137, 0.8316, 0.9612], ["O", 0.3543, 0.6262, 0.9601], ["La", 0.8621, 0.0242, 0.9234], ["O", 0.0661, 0.5101, 0.6592], ["La", 0.6771, 0.1891, 0.681], ["Si", 0.1263, 0.5455, 0.8619], ["O", 0.4975, 0.9802, 0.7078], ["O", 0.8048, 0.1458, 0.6374], ["O", 0.9864, 0.7988, 0.7416], ["La", 0.38, 0.2277, 0.7637], ["O", 0.0857, 0.1953, 0.8963], ["O", 0.5474, 0.476, 0.7507], ["O", 0.3081, 0.2499, 0.8392], ["O", 0.5492, 0.7277, 0.7632], ["La", 0.5565, 0.1492, 0.9356], ["Si", 0.4968, 0.0252, 0.7406], ["La", 0.1923, 0.8362, 0.7158], ["O", 0.1836, 0.9109, 0.634], ["La", 0.4348, 0.4677, 0.8567], ["O", 0.9427, 0.714, 0.8308], ["Si", 0.8031, 0.006, 0.6508], ["Si", 0.2451, 0.5393, 0.7195], ["O", 0.3315, 0.6258, 0.6394], ["Si", 0.9329, 0.6603, 0.7615], ["O", 0.2206, 0.6104, 0.8901], ["O", 0.9391, 0.6052, 0.6302], ["O", 0.4457, 0.9115, 0.8177], ["O", 0.555, 0.6433, 0.7104]]}, "definitions": "The barrier for holes is the channel's valence edge less the insulator's, and that for electrons is the insulator's conduction edge less the channel's. By our own rule, the glass's valence edge passes over one filled level for every 20 anions, which in oxides usually puts it 0.2 to 0.7 eV under the highest, and with nitrogen can put it further. Its conduction edge passes over up to as many empty levels that are spread over fewer than ten atoms.", "run_times": ["r²SCAN and HSE06 on the channel's crystal (4 atoms): 11 s on 16 vCPUs (Intel Xeon).", "melt, quench and vibrations of the glass with PET-MAD, 6 runs (99 atoms): 2,179 to 2,580 s each on 4 vCPUs (AMD EPYC).", "r²SCAN relaxation of the glass in the DFT code, 6 runs (99 atoms): 121 to 336 s each on 16 vCPUs (AMD EPYC, Intel Xeon).", "levels of the glass in the DFT code, once with HSE06 and twice with dielectric-dependent PBE0, 6 runs (99 atoms): 197 to 767 s each on 16 vCPUs (AMD EPYC, Intel Xeon).", "melt and quench of the insulator on the channel with PET-MAD, 10 runs (287 atoms): 859 to 2,000 s each on 16 vCPUs (AMD EPYC, Intel Xeon).", "r²SCAN relaxation of the stack in the DFT code, 10 runs (377 atoms): 502 to 1,003 s each on 16 vCPUs (AMD EPYC, Intel Xeon)."]}